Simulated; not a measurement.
{"material": "amorphous Si₃₇B₂₇Al₂₄Zn₁₂ oxide", "family": "silicate glasses and oxynitrides", "design": {"base": "Si", "second": "B", "second_percent": 27, "third": "Zn", "third_percent": 12, "fourth": "Al", "fourth_percent": 24, "nitrogen": 0}, "nominal_atomic_percent": {"Al": 9.14, "B": 10.29, "O": 61.9, "Si": 14.1, "Zn": 4.57}, "method": "One cell of this glass, which learned potentials quenched from the melt and DFT then relaxed. One cell's values scatter about the glass's. Springs kept the hot anions from pairing. So fast a quench leaves more disorder than a real glass has, and the composition may really crystallise or unmix. VASP then calculated the cells in r²SCAN+rVV10 at one k-point, without spin. A cell counts as relaxed if no force is over 0.15 eV/Å. A learned potential proposes how the ions follow a strain or a field, and directions in which it slides are pinned. That can leave one cell's modulus a fifth too high. The moduli are Voigt's averages, an upper bound. Neighbours are counted within 1.32 times the cation's usual distance to its three nearest anions, and their means are over the cations. The mean bond length averages each kind of bond's median. The formation energy is from the elements' crystals and molecules, whose runs had their own cutoff and k-meshes, with no correction. The electrons' responses are plain r²SCAN's. The spectrum is of independent electrons on a finer mesh, with the empty bands raised by HSE06's shift. Tauc's line is fitted where α is 30,000 to 200,000 per cm, and no gap is given where it ends well below the cells' lowest transitions. The index is at 633 nm, from ε∞ in a finite field, with that spectrum's dispersion.", "check_against_measurements": {"summary": "Against measurements on dense films and bulk glasses of oxides and oxynitrides, this method's mean error, and its root-mean-square error in a change, were: density 1% low and 5% (45 cases); Young's modulus 18% low and 21% (29 cases); index 1% high and 3% (34 cases); dielectric constant κ 3% low and 37% (76 cases); Tauc gap 13% low and 23% (31 cases, and 1 with no value). Over amorphous materials of all sorts, they were 1% high and 2% for 50 bond lengths, and 1% high and 13% for 53 coordination numbers. No formation energy or thermal conductivity was compared.", "properties": {"density": {"bar": "met", "least_change_taken_as_resolved": "12%"}, "Young's modulus": {"bar": "missed, with an error in a change of 21% (23% among films), against a bar of 11% and 64% for predicting no change", "least_change_taken_as_resolved": "26%"}, "refractive index": {"bar": "missed, with an error in a change of 4.1% among films, against a bar of 3.5% and 19% for predicting no change", "least_change_taken_as_resolved": "7%"}, "dielectric constant κ": {"bar": "missed, with an error in a change of 37% (45% among films), against a bar of 15% and 90% for predicting no change", "least_change_taken_as_resolved": "57%"}, "Tauc gap": {"bar": "missed, with an error in a change of 23%, against a bar of 9% and 39% for predicting no change", "least_change_taken_as_resolved": "26%"}, "mean bond length": {"bar": "missed, with an error in a change of 2.7% among films, against a bar of 2% and 22% for predicting no change", "least_change_taken_as_resolved": "4%"}, "mean coordination number": {"bar": "missed, with an error in a change of 13% (15% among films), against a bar of 10% and 69% for predicting no change", "least_change_taken_as_resolved": "17%"}}}, "atoms_in_the_cell": {"Al": 10, "B": 10, "O": 62, "Si": 14, "Zn": 4}, "density_g_per_cm3": 2.411, "youngs_modulus_gpa": 46.957, "mean_coordination": 3.842, "mean_bond_length_angstrom": 1.658, "formation_energy_ev_per_atom": -2.799, "static_dielectric_constant": 4.954, "refractive_index": 1.51, "tauc_gap_ev": 5.837, "bulk_modulus_gpa": 38.387, "shear_modulus_gpa": 18.114, "electronic_dielectric_constant": 2.251, "hse06_gap_between_levels_at_gamma_ev": 5.729, "failures": [], "structure_from_the_learned_potential": {"cubic_cell_side_angstrom": 11.193, "positions_angstrom": {"Al": [[0.567, 8.969, 1.469], [9.663, 4.847, 6.961], [6.406, 10.489, 2.636], [8.078, 3.618, 9.591], [5.624, 2.493, 8.734], [4.538, 4.168, 4.364], [9.34, 6.175, 11.134], [6.133, 3.518, 2.359], [2.39, 0.213, 0.535], [1.3, 3.112, 8.246]], "B": [[2.01, 0.375, 4.59], [3.868, 3.313, 6.881], [4.834, 0.417, 10.332], [8.558, 1.534, 8.682], [0.054, 2.059, 4.626], [6.089, 7.146, 6.43], [8.157, 1.447, 2.19], [5.433, 8.68, 4.483], [0.716, 9.913, 5.741], [0.569, 5.678, 7.596]], "O": [[1.048, 3.305, 9.971], [11.16, 3.15, 3.831], [3.385, 7.131, 1.71], [6.436, 5.973, 5.831], [3.943, 7.511, 8.447], [5.832, 8.794, 9.846], [2.91, 3.161, 7.823], [4.342, 8.398, 3.632], [5.171, 3.123, 7.214], [10.5, 1.995, 5.777], [0.824, 7.252, 1.318], [8.809, 4.449, 8.331], [2.491, 7.226, 10.481], [1.931, 7.277, 3.997], [5.629, 6.268, 10.18], [2.018, 5.005, 0.636], [6.389, 4.17, 4.059], [1.447, 8.663, 8.502], [3.216, 0.876, 4.27], [8.174, 9.734, 10.799], [10.663, 6.418, 7.219], [4.56, 2.869, 3.045], [7.236, 2.376, 1.812], [9.472, 1.87, 2.341], [8.74, 4.658, 5.52], [7.988, 4.994, 10.886], [9.209, 7.445, 9.977], [6.02, 9.392, 1.212], [6.37, 9.519, 4.07], [9.552, 4.617, 2.471], [5.775, 4.741, 1.191], [0.292, 4.337, 7.351], [0.313, 8.583, 5.625], [9.183, 0.786, 7.742], [9.218, 6.963, 1.49], [3.532, 3.658, 5.614], [9.177, 2.104, 9.819], [6.242, 3.728, 9.9], [4.955, 0.256, 2.488], [10.101, 9.593, 8.864], [10.734, 9.351, 0.1], [10.758, 5.264, 10.787], [1.718, 6.095, 8.165], [0.857, 1.024, 4.28], [2.13, 9.816, 1.31], [7.317, 2.014, 8.523], [0.105, 9.124, 3.129], [3.876, 10.842, 10.953], [6.166, 0.083, 10.513], [2.747, 1.452, 1.687], [5.45, 8.125, 5.748], [4.075, 5.719, 3.826], [0.455, 1.573, 8.083], [10.514, 6.706, 3.914], [7.868, 0.161, 2.424], [4.523, 1.459, 9.559], [11.077, 10.674, 6.505], [1.08, 0.411, 10.616], [6.375, 7.252, 7.768], [7.923, 6.275, 3.658], [0.115, 3.167, 1.119], [1.894, 10.341, 5.216]], "Si": [[2.15, 6.618, 0.741], [6.576, 9.763, 10.901], [2.397, 7.413, 8.889], [3.852, 1.363, 2.84], [0.701, 4.256, 0.042], [5.449, 7.445, 9.069], [0.423, 7.884, 4.078], [10.618, 0.95, 7.021], [3.414, 7.068, 3.374], [10.343, 3.218, 2.436], [9.505, 8.985, 10.272], [9.347, 6.197, 2.875], [7.434, 5.245, 4.803], [6.313, 5.014, 10.921]], "Zn": [[0.744, 10.038, 9.656], [11.006, 1.714, 10.255], [4.028, 9.338, 1.39], [10.754, 8.298, 7.636]]}}, "structure_relaxed_by_dft": {"cubic_cell_side_angstrom": 11.171, "positions_angstrom": {"Al": [[0.54, 8.959, 1.474], [9.644, 4.818, 6.955], [6.413, 10.452, 2.614], [8.047, 3.583, 9.586], [5.593, 2.493, 8.733], [4.531, 4.156, 4.332], [9.32, 6.165, 11.101], [6.142, 3.502, 2.352], [2.367, 0.203, 0.55], [1.291, 3.089, 8.228]], "B": [[2.027, 0.372, 4.577], [3.863, 3.314, 6.861], [4.799, 0.417, 10.33], [8.525, 1.51, 8.678], [0.071, 2.072, 4.623], [6.073, 7.119, 6.421], [8.168, 1.433, 2.172], [5.424, 8.675, 4.478], [0.722, 9.889, 5.719], [0.555, 5.662, 7.593]], "O": [[1.052, 3.305, 9.946], [11.165, 3.168, 3.825], [3.385, 7.136, 1.694], [6.413, 5.943, 5.821], [3.939, 7.478, 8.436], [5.823, 8.796, 9.807], [2.9, 3.154, 7.801], [4.33, 8.4, 3.623], [5.171, 3.142, 7.208], [10.478, 2.001, 5.766], [0.816, 7.24, 1.346], [8.788, 4.384, 8.314], [2.449, 7.257, 10.458], [1.928, 7.267, 3.981], [5.626, 6.271, 10.175], [2.035, 5.008, 0.624], [6.383, 4.15, 4.046], [1.458, 8.668, 8.447], [3.239, 0.872, 4.261], [8.161, 9.738, 10.755], [10.619, 6.399, 7.219], [4.571, 2.857, 3.024], [7.255, 2.376, 1.794], [9.481, 1.858, 2.352], [8.725, 4.633, 5.509], [7.978, 4.975, 10.863], [9.167, 7.434, 9.949], [6.023, 9.351, 1.209], [6.366, 9.514, 4.067], [9.511, 4.599, 2.47], [5.774, 4.738, 1.205], [0.283, 4.315, 7.342], [0.316, 8.553, 5.615], [9.152, 0.787, 7.721], [9.183, 6.946, 1.483], [3.531, 3.65, 5.587], [9.147, 2.08, 9.827], [6.212, 3.723, 9.893], [4.967, 0.252, 2.463], [10.09, 9.578, 8.83], [10.711, 9.323, 0.089], [10.754, 5.279, 10.763], [1.705, 6.082, 8.16], [0.88, 1.04, 4.287], [2.103, 9.802, 1.345], [7.278, 1.988, 8.543], [0.064, 9.105, 3.132], [3.847, 10.801, 10.941], [6.135, 0.097, 10.524], [2.743, 1.45, 1.685], [5.442, 8.1, 5.732], [4.078, 5.712, 3.803], [0.452, 1.554, 8.069], [10.495, 6.669, 3.907], [7.873, 0.142, 2.38], [4.485, 1.463, 9.556], [11.062, 10.652, 6.482], [1.066, 0.414, 10.605], [6.372, 7.228, 7.756], [7.899, 6.275, 3.665], [0.117, 3.178, 1.112], [1.902, 10.31, 5.188]], "Si": [[2.138, 6.626, 0.735], [6.565, 9.751, 10.877], [2.386, 7.408, 8.859], [3.861, 1.355, 2.826], [0.713, 4.261, 0.034], [5.444, 7.436, 9.053], [0.412, 7.859, 4.066], [10.589, 0.943, 7.003], [3.412, 7.064, 3.361], [10.334, 3.218, 2.439], [9.485, 8.972, 10.235], [9.318, 6.182, 2.871], [7.418, 5.223, 4.798], [6.303, 5.011, 10.908]], "Zn": [[0.756, 10.038, 9.604], [10.968, 1.719, 10.272], [4.016, 9.311, 1.407], [10.745, 8.295, 7.582]]}}, "run_times": ["melt and quench on the learned potential PET-MAD-S 1.6 (with VASP's single points, to correct its pressure), 6 runs (97 to 102 atoms): 2,812 to 7,264 s each on 4 vCPUs (AMD EPYC, Intel Xeon).", "r²SCAN+rVV10 relaxation in VASP, 6 runs (97 to 102 atoms): 422 to 1,512 s each on 16 vCPUs (AMD EPYC, Intel Xeon).", "r²SCAN response to a field in VASP, 4 runs (97 to 102 atoms): 1,386 to 2,383 s each on 16 vCPUs (AMD EPYC).", "r²SCAN response to a field in VASP (again, by damped steps, as the Born charges had missed their sum rule) (102 atoms): 2,313 s on 16 vCPUs (AMD EPYC).", "r²SCAN+rVV10 force constants in VASP, 4 runs (97 to 102 atoms): 882 to 1,664 s each on 16 vCPUs (AMD EPYC, Intel Xeon).", "r²SCAN+rVV10 elastic constants in VASP, 6 runs (97 to 102 atoms): 1,958 to 2,982 s each on 16 vCPUs (AMD EPYC).", "HSE06 levels in VASP, 4 runs (97 to 102 atoms): 141 to 185 s each on 16 vCPUs (AMD EPYC, Intel Xeon).", "r²SCAN optical spectrum in VASP, 4 runs (97 to 102 atoms): 321 to 1,005 s each on 16 vCPUs (AMD EPYC, Intel Xeon)."]}